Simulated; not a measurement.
{"formula": "K3NaCr2O8", "space_group": "P-3m1", "property": "electric field gradients and quadrupole couplings", "method": {"name": "r²SCAN", "program": "dft", "known_error": "In our tests on 74 crystals, 83 quadrupole couplings of various elements lay typically 10% from the measured ones, and within 25% four times in five, though small ones can be far off."}, "notes": ["The gradients are for atoms at rest. Vzz is the tensor's principal value of largest size. A coupling is the size of eQVzz/h, for the isotope's tabulated quadrupole moment Q (Stone, IAEA, INDC(NDS)-0833, 2021). A site's number counts its element's sites in the structure's order.", "The remaining notes are on the crystal's structure and ground state.", "In a chromate or an alkali metal's vanadate, the gap in r²SCAN can be too wide, as four were by 15 to 23% in our tests."], "structure": {"cell": {"a": 5.814, "c": 7.478}, "sites": [["K", "1a", 0, 0, 0], ["K", "2d", "1/3", "2/3", 0.3386], ["Na", "1b", 0, 0, 0.5], ["Cr", "2d", "1/3", "2/3", 0.7762], ["O", "2d", "1/3", "2/3", 0.9928], ["O", "6i", 0.1802, 0.8198, 0.6983]], "relaxed_in": "r²SCAN", "starting_structure": "a measured one from the Crystallography Open Database"}, "values": {"sites": {"K1": {"Vzz_1e21_V_per_m2": -2.23, "asymmetry": 0.0, "isotope": "39K", "quadrupole_coupling_size_MHz": 3.25, "highest_NQR_line_MHz": 1.63}, "K2": {"Vzz_1e21_V_per_m2": -0.5, "asymmetry": 0.0, "isotope": "39K", "quadrupole_coupling_size_MHz": 0.726, "highest_NQR_line_MHz": 0.363}, "Na": {"Vzz_1e21_V_per_m2": -0.61, "asymmetry": 0.0, "Vzz_axis": "along c", "isotope": "23Na", "quadrupole_coupling_size_MHz": 1.53, "highest_NQR_line_MHz": 0.765}, "Cr": {"Vzz_1e21_V_per_m2": -1.68, "asymmetry": 0.0, "isotope": "53Cr", "quadrupole_coupling_size_MHz": 6.08, "highest_NQR_line_MHz": 3.04}, "O1": {"Vzz_1e21_V_per_m2": 2.65, "asymmetry": 0.0, "isotope": "17O", "quadrupole_coupling_size_MHz": 1.64, "highest_NQR_line_MHz": 0.493}, "O2": {"Vzz_1e21_V_per_m2": 3.22, "asymmetry": 0.4, "isotope": "17O", "quadrupole_coupling_size_MHz": 1.99, "highest_NQR_line_MHz": 0.58}}}, "ground_state": {"method": "r²SCAN", "program": "dft", "energy_above_hull_meV_per_atom": 0, "magnetic_order": "none"}, "run_times": {"this_property": ["r²SCAN single point with electric field gradients (14 atoms, 240 k-points): 11 s on 4 vCPUs (AMD EPYC)."]}}